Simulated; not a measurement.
{"title": "Selective deposition: binding and first reactions of Mo(CO)₆ [hexacarbonylmolybdenum] on amorphous SiO₂ with 4.1 Si–CH₃ per nm²", "notation": "A star marks what is bound to the surface. CO is carbonyl.", "series": [{"series": "Selective deposition: Mo(CO)₆ [hexacarbonylmolybdenum] on each surface", "what_changes": "the surface"}, {"series": "Selective deposition: each precursor on amorphous SiO₂ with 4.1 Si–CH₃ per nm²", "what_changes": "the precursor"}], "method": {"slab": "The slab was cut from a glass that the learned potential PET-MAD-S 1.6 quenched from the melt, and that r²SCAN+rVV10 relaxed to zero stress. Its lower part is held, and the cut bonds there are capped with H or OH. That potential chose which silanols to condense, and annealed the top, and r²SCAN+rVV10 then chose among several forms. CH₃ took the place of every silanol's OH, and one Si bears two. For this record DFT relaxed all but the 34 held atoms of the slab's 113 (Si₂₉C₆H₂₄O₅₄), in a periodic cell of 12.05 by 12.04 Å at 91° (1.45 nm²) that is 32.5 Å high.", "dft": "Plane-wave PAW DFT, with a cutoff of 540 eV (around which the plane waves fade out), the Γ point alone, Gaussian smearing of 0.01 eV and a dipole correction. Each gas is one molecule in a box, at the same cutoff. Structures were converged on r²SCAN+rVV10's own forces, to 0.03 eV/Å unless a doubt says otherwise, by our optimiser, in which a learned potential only chooses the next point. Each energy is then a single point with a search for lower electronic states, magnetic ones included. The values in HSE06-D3(BJ), optB88-vdW, rev-vdW-DF2 and ωB97M-V are such single points on r²SCAN+rVV10's structures, and not those methods' own minima or saddles.", "search_for_poses": "Poses of the whole molecule were proposed by the learned potential PET-MAD-S 1.6.0 and another learned potential, from 240 starts and by brief heating. DFT relaxed 6 of the lowest. The bound state is the lowest that stayed whole, of those and of the reactions' own starts, and a lower one may exist.", "search_for_reactions": "The sorts of reaction were chosen by rule, from the molecule's groups and the face's sites. Each was searched with the potential PET-MAD (PET-MAD-S 1.6, learned from r²SCAN without spin), with D3(BJ) added, from many docked starts at a few sites of each kind and from the lowest poses, by climbing from half-made bonds and by driving them. A second search with a learned potential proposed further paths. DFT followed the likeliest paths of the likeliest sorts, going by their tops and by how firmly their products are held. A product is its own path's, and a lower one may lie at another site. A saddle has a negative curvature in DFT, and was followed down on both sides. No barrier was searched for between the gas, the bound state and a path's own start. A lower path, or another reaction altogether, may exist.", "warnings": "The optimiser's points go through the program's interface for dynamics, which can warn of a trajectory's energy whenever the search jumps to an unrelated structure. A real change of electronic state at a given structure shows against its single point, and is then listed as a doubt.", "states": "All of these are r²SCAN+rVV10's, unless a key names another method. An atom's number is its place in the cell, and a bonded neighbour is any atom within about 1.3 times the sum of the covalent radii, which at a saddle can be a mere contact. Energies count from the surface before the step, with any arriving gas far away. An imaginary wavenumber is from DFT's curvature along a direction that the optimiser's model gave, so its size is a lower limit. A slab's gap and edges are those of the whole thin slab at its k-points, surface states and underside included, so they aren't the material's own. Where a molecule has no bound empty level, its LUMO is a state of its box. The dipole is the whole cell's, and is positive where its positive end is on top. Lists of vibrations hold the other atoms still, and so can give a smaller imaginary one. Positions are those of the molecule and the atoms that hold it, with the vacuum along +z."}, "known_errors": ["This method's transition states missed our check against measurements: r²SCAN+rVV10 put 18 of 19, mostly of small molecules on silicon and metals, lower against the gas than experiments do, and was off by 0.38 eV on average (76% of their mean size, or 3.7 decades in a rate at 250 °C), and rev-vdW-DF2 by 0.30 eV (59%). A second check judged r²SCAN+rVV10's mean errors by pass marks that we fixed beforehand. Its measurements are mostly of small molecules, and its desorptions mostly of weakly bound ones, near 200 K. The 55 free-energy barriers to desorption from metals were 22% off, mostly too high, which passes, but is no better than guessing one value for all (rev-vdW-DF2 was 30% off, mostly too low, and misses). Without Au and Ag r²SCAN+rVV10's error is 32%, which would miss. The 31 on bare oxides and graphite were 18% off, which passes (rev-vdW-DF2 was 29% off, and misses). The 20 prefactors of desorption were 1.5 decades off, mostly too high, which only just passes, but is no better than guessing one value for all. The 16 free-energy barriers to a first reaction on metals were 26% off, mostly too low, which misses (rev-vdW-DF2 was 26% off, mostly too low, and misses). The 14 free-energy barriers to a layer's decomposition on metals were 51% off, mostly too high, which misses, and is no better than guessing one value for all (rev-vdW-DF2 was 50% off, and misses). The worst was four times too high, in a perfect layer that left its fragments no free site, and 3 more layers gave no value. The 10 chances that a precursor reacts at a collision were 4.2 decades off, too high in 8, which misses, and is no better than guessing one value for all (rev-vdW-DF2 was 4.0 decades off, too high in 8, and misses). About half of those references are our estimates from the dose that saturates a face, whereas the calculation is for its best site. The 12 chances that H₂ or CH₄ reacts at a collision with a metal were 1.6 decades off, too high in 12, which passes (rev-vdW-DF2 was 1.0 decades off, too high in 10, and passes). The 43 full layers' densities were 27% off, which misses. On metals the outcome was right for 42 of 43 molecules that react on heating, and 18 of 27 that leave whole, which misses. Another 5 of its slowest cases hadn't ended. No rate was checked for a precursor of Mo, Ru or Hf, on a native oxide, or for any precursor on a layer.", "In r²SCAN+rVV10, 39 bound states moved by 0.02 eV on average (1% of the binding), and by 0.2 eV at most. The tops of 34 fastest reactions moved by 0.11 eV (11% of the barrier): four were lower by 0.1 to 0.5 eV, and three were higher, the worst by 0.8 and 1.2 eV. Once a slower reaction's top fell by 0.5 eV, which made it the fastest. Both searches share their potentials and their rules for sites, so they can miss the same path.", "Outside the rates, energies are electronic ones, extrapolated to no smearing, with no zero-point, thermal or entropy terms and no spin–orbit coupling. They hold for this slab and coverage, and the slab's size wasn't varied for this case.", "The face is one ideal slab, without steps, defects or impurities other than any that its description names, and it carries one such molecule in each cell.", "These are calculated steps on ideal slabs, and no forecast of whether or where a film grows, even where the methods agree. A rule that we built on such steps called 22 of 50 published cases of selective deposition rightly (44%), where always saying “no selectivity” gets 25.", "The methylated SiO₂ slab may not be in its lowest form. "], "doubts": ["This is one patch of 1.5 nm² of one glass, whose sites differ from each other and from other patches'. It has strained small rings, and hollows about 5 Å deep. Its CH₃ are crowded, so taking one off can also release strain."], "binding": {"value": {"quantity": "adsorption energy, which is negative where it binds. With its sign turned it's the barrier to desorption, if none lies in the way of adsorption", "eV": {"r²SCAN+rVV10": -0.55, "HSE06-D3(BJ)": -0.66, "optB88-vdW": -0.7, "rev-vdW-DF2": -0.46, "ωB97M-V": -0.59}, "agreement": "The slab's 5 methods with dispersion agree on the sign, and span 0.24 eV, or 44% of r²SCAN+rVV10's value."}, "relaxed_poses_above_the_lowest_in_r²SCAN+rVV10_eV": "0.00, 0.00, 0.06, 0.12, 0.60 (it reacted), 0.63 (it reacted). These are the relaxations' own energies, before any search for a lower magnetic state.", "held_by": "no bond or hydrogen bond, going by distances", "shortest_distances_Å": {"its O to the face's Si": 3.49}, "states": {"the surface alone": {"bonded_neighbours_Å": {"Si69": "O77 1.61, O76 1.62, O58 1.67, C102 1.83", "H105": "C102 1.09"}, "bader_charges_e": {"Si69": 3.24, "H105": 0.01}, "gap_eV": {"r²SCAN+rVV10": 6.15, "HSE06-D3(BJ)": 6.98}, "band_edges_from_the_vacuum_eV": {"r²SCAN+rVV10": {"highest_filled": -7.25, "lowest_empty": -1.11}, "HSE06-D3(BJ)": {"highest_filled": -7.93, "lowest_empty": -0.94}}, "dipole_e_Å": 0.12}, "the free molecule": {"bonded_neighbours_Å": {"Mo114": "C123 2.05, C115 2.05, C121 2.05, C119 2.05, C117 2.05, C125 2.05", "O122": "C121 1.14"}, "bader_charges_e": {"Mo114": 1.45, "O122": -1.18}, "homo_lumo_gap_eV": {"r²SCAN+rVV10": 3.91, "HSE06-D3(BJ)": 4.64}}, "the bound molecule": {"bonded_neighbours_Å": {"Si69": "O77 1.61, O76 1.62, O58 1.67, C102 1.83", "H105": "C102 1.09", "Mo114": "C117 2.05, C125 2.05, C119 2.05, C121 2.06, C115 2.06, C123 2.07", "O122": "C121 1.14"}, "bader_charges_e": {"Si69": 3.24, "H105": 0.03, "Mo114": 1.45, "O122": -1.19, "sum over the atoms from the gas": -0.02}, "gap_eV": {"r²SCAN+rVV10": 3.84, "HSE06-D3(BJ)": 4.57}, "dipole_e_Å": -0.04}}, "vibrations": {"method": "r²SCAN+rVV10, harmonic, with imaginary wavenumbers written as negative", "moving_atoms": "C6MoO6", "zero_point_energy_less_the_reactants_eV": 0.02, "wavenumbers_per_cm": [2162, 2068, 2061, 2048, 2032, 2024, 622, 618, 616, 530, 529, 526, 485, 484, 483, 424, 407, 405, 389, 387, 384, 344, 342, 342, 99, 91, 89, 86, 84, 82, 71, 63, 63, 45, 40, 32, 28, 24, 15]}, "positions_Å": "O58 18.11 -0.81 12.75; Si69 18.23 -0.85 14.41; O76 16.79 -1.36 14.95; O77 18.26 0.68 14.94; C102 19.54 -1.96 15.04; H105 19.51 -1.97 16.13; Mo114 15.28 1.15 18.19; C115 14.16 -0.53 17.76; O116 13.53 -1.46 17.58; C117 15.23 0.61 20.16; O118 15.21 0.32 21.27; C119 13.56 2.24 18.46; O120 12.60 2.85 18.63; C121 17.01 0.07 17.96; O122 17.97 -0.54 17.88; C123 15.34 1.75 16.21; O124 15.36 2.13 15.14; C125 16.36 2.81 18.71; O126 16.96 3.73 19.02"}, "reactions": [{"sort": "loss of its CO to the gas", "equation": "Mo(CO)₆ → Mo(CO)₅* + CO", "reacting_bonds": {"where_the_path's_search_began": "at an O atom bonded to two Si", "bonds_to_form": ["Mo114–O76"], "bonds_to_break": ["Mo114–C117"]}, "outcome": "One saddle was found on the path.", "values": [{"quantity": "barrier, from the bound molecule to the highest saddle", "eV": {"r²SCAN+rVV10": 1.37, "HSE06-D3(BJ)": 1.34, "optB88-vdW": 1.3, "rev-vdW-DF2": 1.36, "ωB97M-V": 1.24}, "agreement": "The slab's 5 methods with dispersion span 0.13 eV, or 9% of r²SCAN+rVV10's value."}, {"quantity": "energy of the highest saddle, from the reactants apart", "eV": {"r²SCAN+rVV10": 0.81, "HSE06-D3(BJ)": 0.68, "optB88-vdW": 0.59, "rev-vdW-DF2": 0.9, "ωB97M-V": 0.65}, "agreement": "The slab's 5 methods with dispersion agree on the sign, and span 0.31 eV, or 38% of r²SCAN+rVV10's value."}, {"quantity": "reaction energy with all the products on the surface, from the reactants apart", "eV": {"r²SCAN+rVV10": 0.52, "HSE06-D3(BJ)": 0.36, "optB88-vdW": 0.29, "rev-vdW-DF2": 0.61, "ωB97M-V": 0.31}, "agreement": "The slab's 5 methods with dispersion agree on the sign, and span 0.32 eV, or 62% of r²SCAN+rVV10's value."}, {"quantity": "reaction energy with the by-product in the gas, from the reactants apart", "eV": {"r²SCAN+rVV10": 0.71, "HSE06-D3(BJ)": 0.58, "optB88-vdW": 0.57, "rev-vdW-DF2": 0.79, "ωB97M-V": 0.51}, "agreement": "The slab's 5 methods with dispersion agree on the sign, and span 0.28 eV, or 39% of r²SCAN+rVV10's value."}, {"quantity": "desorption energy of the by-product, which includes the surface's relaxation afterwards, with no barrier searched for", "eV": {"r²SCAN+rVV10": 0.19, "HSE06-D3(BJ)": 0.22, "optB88-vdW": 0.28, "rev-vdW-DF2": 0.18, "ωB97M-V": 0.2}, "agreement": "The slab's 5 methods with dispersion agree on the sign, and span 0.10 eV, or 53% of r²SCAN+rVV10's value."}], "states": [{"state": "the path's start", "is": "a minimum", "energy_eV": -0.47, "lengths_Å": {"Mo114–O76": 3.93, "Mo114–C117": 2.06}, "bonded_neighbours_Å": {"O76": "Si67 1.60, Si69 1.62", "Mo114": "C119 2.05, C115 2.05, C123 2.05, C125 2.06, C117 2.06, C121 2.06", "C117": "O118 1.14, Mo114 2.06"}, "bader_charges_e": {"O76": -1.68, "Mo114": 1.45, "C117": 0.95, "sum over the atoms from the gas": -0.02}, "gap_eV": {"r²SCAN+rVV10": 3.8, "HSE06-D3(BJ)": 4.53}, "dipole_e_Å": -0.06}, {"state": "the saddle", "is": "a saddle", "energy_eV": 0.81, "lengths_Å": {"Mo114–O76": 2.89, "Mo114–C117": 3.12}, "angles_deg": {"C117–Mo114–O76": 60}, "imaginary_wavenumber_per_cm": 86, "bonded_neighbours_Å": {"O76": "Si67 1.61, Si69 1.63", "Mo114": "C123 1.93, C115 2.03, C119 2.04, C121 2.05, C125 2.06", "C117": "O118 1.13"}, "bader_charges_e": {"O76": -1.68, "Mo114": 1.43, "C117": 1.17}, "gap_eV": {"r²SCAN+rVV10": 2.61, "HSE06-D3(BJ)": 3.35}, "dipole_e_Å": -0.58}, {"state": "the path's end", "is": "a minimum", "energy_eV": 0.52, "lengths_Å": {"Mo114–O76": 2.47, "Mo114–C117": 4.95}, "bonded_neighbours_Å": {"O76": "Si67 1.63, Si69 1.65, Mo114 2.47", "Mo114": "C123 1.94, C115 2.03, C119 2.04, C125 2.05, C121 2.05, O76 2.47", "C117": "O118 1.13"}, "bader_charges_e": {"O76": -1.67, "Mo114": 1.44, "C117": 1.21}, "gap_eV": {"r²SCAN+rVV10": 2.93, "HSE06-D3(BJ)": 3.65}, "dipole_e_Å": -0.66}, {"state": "the surface after the step", "is": "a minimum", "lengths_Å": {"Mo114–O76": 2.46}, "bonded_neighbours_Å": {"O76": "Si67 1.63, Si69 1.65, Mo114 2.46", "Mo114": "C123 1.94, C115 2.03, C125 2.04, C119 2.05, C121 2.05, O76 2.46"}, "bader_charges_e": {"O76": -1.67, "Mo114": 1.44}, "gap_eV": {"r²SCAN+rVV10": 2.92, "HSE06-D3(BJ)": 3.64}, "band_edges_from_the_vacuum_eV": {"r²SCAN+rVV10": {"highest_filled": -6.06, "lowest_empty": -3.15}, "HSE06-D3(BJ)": {"highest_filled": -6.43, "lowest_empty": -2.78}}, "dipole_e_Å": -0.65}, {"state": "the leaving gas", "is": "a molecule of CO", "bonded_neighbours_Å": {"C117": "O118 1.13"}, "bader_charges_e": {"C117": 1.21}, "homo_lumo_gap_eV": {"r²SCAN+rVV10": 7.82, "HSE06-D3(BJ)": 9.19}}], "vibrations_at_its_top": {"method": "r²SCAN+rVV10, harmonic, with imaginary wavenumbers written as negative", "moving_atoms": "C6MoO6", "zero_point_energy_less_the_reactants_eV": -0.03, "wavenumbers_per_cm": [2159, 2123, 2043, 2005, 1996, 1989, 644, 612, 610, 565, 558, 543, 504, 485, 420, 411, 395, 387, 375, 369, 344, 251, 125, 96, 93, 89, 85, 81, 73, 70, 61, 59, 53, 48, 41, 35, 25, 18, -82]}, "positions_Å": {"the saddle": "Si67 3.38 10.31 13.92; Si69 6.01 11.20 14.41; O76 4.55 10.70 14.96; Mo114 4.02 11.10 17.77; C115 6.02 11.43 17.97; O116 7.13 11.62 18.18; C117 3.10 13.23 15.69; O118 3.11 14.35 15.50; C119 3.72 13.01 18.43; O120 3.57 14.04 18.90; C121 4.35 9.12 17.35; O122 4.53 8.00 17.20; C123 4.00 10.62 19.64; O124 3.99 10.33 20.75; C125 2.00 10.75 17.72; O126 0.88 10.52 17.77", "the surface after the step": "Si67 3.39 10.32 13.92; Si69 6.01 11.21 14.41; O76 4.55 10.71 14.99; Mo114 4.14 11.05 17.39; C115 6.09 11.48 17.79; O116 7.14 11.73 18.16; C119 3.73 13.02 17.05; O120 3.47 14.13 16.88; C121 4.49 9.05 17.65; O122 4.66 7.93 17.82; C123 3.89 11.30 19.30; O124 3.74 11.45 20.43; C125 2.13 10.67 17.38; O126 1.01 10.47 17.53"}}, {"sort": "a reaction in which the face's Si–C bond parts", "equation": "Mo(CO)₆ → MoC₆O₆(CH₃)*, with what it took from the face in brackets", "reacting_bonds": {"where_the_path's_search_began": "as in a pose that reacted while it was relaxed", "bonds_to_form": ["O116–Si72", "C115–C110"], "bonds_to_break": ["Si72–C110"]}, "outcome": "One saddle was found on the path.", "values": [{"quantity": "barrier, from the bound molecule to the highest saddle", "eV": {"r²SCAN+rVV10": 3.52, "HSE06-D3(BJ)": 3.63, "optB88-vdW": 3.52, "rev-vdW-DF2": 3.37, "ωB97M-V": 3.9}, "agreement": "The slab's 5 methods with dispersion span 0.53 eV, or 15% of r²SCAN+rVV10's value."}, {"quantity": "energy of the highest saddle, from the reactants apart", "eV": {"r²SCAN+rVV10": 2.97, "HSE06-D3(BJ)": 2.97, "optB88-vdW": 2.82, "rev-vdW-DF2": 2.91, "ωB97M-V": 3.31}, "agreement": "The slab's 5 methods with dispersion agree on the sign, and span 0.49 eV, or 16% of r²SCAN+rVV10's value."}, {"quantity": "reaction energy with all the products on the surface, from the reactants apart", "eV": {"r²SCAN+rVV10": 0.04, "HSE06-D3(BJ)": -0.01, "optB88-vdW": -0.07, "rev-vdW-DF2": 0.14, "ωB97M-V": 0.23}, "agreement": "The slab's 5 methods with dispersion disagree on the sign, and span 0.30 eV, about a value near zero."}], "notes": ["Where two minima follow each other on the path, the saddle between them wasn't located. They can differ in conformation or in bonding."], "states": [{"state": "the saddle", "is": "a saddle", "energy_eV": 2.97, "lengths_Å": {"O116–Si72": 2.98, "C115–C110": 1.63, "Si72–C110": 2.25}, "angles_deg": {"C110–Si72–O116": 50, "Si72–C110–C115": 113}, "imaginary_wavenumber_per_cm": 155, "bonded_neighbours_Å": {"Si72": "O60 1.61, O70 1.61, C98 1.82, C110 2.25", "C110": "H113 1.09, H112 1.10, H111 1.10, C115 1.63, Si72 2.25", "C115": "O116 1.22, C110 1.63, Mo114 2.19", "O116": "C115 1.22"}, "bader_charges_e": {"Si72": 3.06, "C110": -0.32, "C115": 0.76, "O116": -1.24, "sum over the atoms from the gas": -0.58}, "gap_eV": {"r²SCAN+rVV10": 3.14, "HSE06-D3(BJ)": 3.68}, "dipole_e_Å": -1.2}, {"state": "the path's end", "is": "a minimum", "energy_eV": 0.04, "lengths_Å": {"O116–Si72": 1.66, "C115–C110": 1.49, "Si72–C110": 3.3}, "bonded_neighbours_Å": {"Si72": "O60 1.62, O70 1.63, O116 1.66, C98 1.83", "C110": "H113 1.09, H111 1.10, H112 1.10, C115 1.49", "C115": "O116 1.33, C110 1.49, Mo114 2.14", "O116": "C115 1.33, Si72 1.66"}, "bader_charges_e": {"Si72": 3.25, "C110": -0.01, "C115": 0.43, "O116": -1.45, "sum over the atoms from the gas": -0.97}, "gap_eV": {"r²SCAN+rVV10": 2.62, "HSE06-D3(BJ)": 3.35}, "dipole_e_Å": -0.62}]}], "rates": {"about": "Rates are by transition-state theory, from each named method's energies on r²SCAN+rVV10's structures, with a value for each temperature. The spread is the range of the methods' logarithms. rev-vdW-DF2 and optB88-vdW are close kin, so their agreement shows little. Gases are ideal, with their translation, rigid rotation, symmetry number and spin. Calculated vibrations are r²SCAN+rVV10's harmonic ones, of the whole molecule and of the surface's light atoms that it engages. A small imaginary one counts as real, and any under 50 cm⁻¹ is raised to that. Estimated vibrations come from a rule of ours, which turns a gas's rigid motions into soft vibrations and is fitted to calculated ones, so their prefactors are only typical ones. On 919 calculated states, most of them outside that fit, it misses the free energy's thermal part by 12% on average (about 13-fold in a rate at 280 °C), and by far more with bulky ligands, so it's shifted to match a like calculated state where there is one. Every site is taken to cover 0.2 nm², to match the calculated one, to ignore its neighbours and to trap each molecule that strikes it while it's empty. Desorption follows from that by detailed balance. “At once” marks a constant over kT/h, about 10¹³ s⁻¹, where this theory fails and no spread is given. A reaction's rate is how fast an unreacted site is converted for good, if that were its only reaction. A product can fall back until its by-product leaves, or until a further step uses it up, which is assumed to take a second. Only the time that a site spends unreacted is counted, so a rate can exceed that step's. The rate includes the wait for a molecule, so it can't exceed the collisions, and methods that all reach that limit may still differ on the barrier. Tunnelling, other conformers and a weakly bound molecule's free gliding are left out, so the spread isn't the whole error. These are single steps on an ideal face, and not rates of growth.", "celsius": [150, 250, 350, 450], "gas_pressure_Pa": 10, "log10_collisions_with_a_site_per_second": [4.2, 4.2, 4.1, 4.1], "the_whole_molecule": {"vibrations": "calculated", "entropy_of_adsorption_J_per_mol_K_at_250_C_and_1_bar": -169, "desorption": {"log10_prefactor_per_second_at_250_C": 16.7, "arrhenius_activation_energy_eV_at_250_C": {"r²SCAN+rVV10": 0.44, "optB88-vdW": 0.59, "HSE06-D3(BJ)": 0.55, "ωB97M-V": 0.48}, "log10_rate_constant_per_second": {"r²SCAN+rVV10": [11.5, 12.5, "at once", "at once"], "rev-vdW-DF2": [12.6, "at once", "at once", "at once"], "optB88-vdW": [9.7, 11.0, 11.9, 12.6], "HSE06-D3(BJ)": [10.2, 11.5, 12.3, 12.9], "ωB97M-V": [11.0, 12.1, 12.8, "at once"], "spread": [2.9, null, null, null]}}, "log10_share_of_sites_taken_if_it_did_not_react": {"r²SCAN+rVV10": [-7.3, -8.3, -9.0, -9.5], "rev-vdW-DF2": [-8.4, -9.2, -9.8, -10.2], "optB88-vdW": [-5.5, -6.9, -7.8, -8.5], "HSE06-D3(BJ)": [-6.0, -7.3, -8.2, -8.8], "ωB97M-V": [-6.8, -8.0, -8.7, -9.3], "spread": [2.9, 2.3, 2.0, 1.7]}}, "reactions": [{"equation": "Mo(CO)₆ → Mo(CO)₅* + CO", "vibrations": "calculated", "over_its_transition_state_from_the_bound_molecule": {"log10_prefactor_per_second_at_250_C": 13.7, "arrhenius_activation_energy_eV_at_250_C": {"r²SCAN+rVV10": 1.35, "rev-vdW-DF2": 1.34, "optB88-vdW": 1.28, "HSE06-D3(BJ)": 1.32, "ωB97M-V": 1.23}, "log10_rate_constant_per_second": {"r²SCAN+rVV10": [-2.4, 0.7, 2.8, 4.3], "rev-vdW-DF2": [-2.2, 0.8, 2.9, 4.4], "optB88-vdW": [-1.5, 1.4, 3.4, 4.8], "HSE06-D3(BJ)": [-2.0, 1.0, 3.1, 4.5], "ωB97M-V": [-0.9, 1.9, 3.8, 5.2], "spread": [1.5, 1.2, 1.0, 0.9]}}, "log10_reverse_rate_constant_per_second": {"r²SCAN+rVV10": [8.6, 9.3, 9.7, 10.0], "rev-vdW-DF2": [8.7, 9.4, 9.8, 10.1], "optB88-vdW": [8.4, 9.1, 9.6, 10.0], "HSE06-D3(BJ)": [8.3, 9.1, 9.5, 9.9], "ωB97M-V": [8.0, 8.7, 9.3, 9.7], "spread": [0.7, 0.7, 0.5, 0.4]}, "desorption_of_its_by_product": {"log10_rate_constant_per_second": {"r²SCAN+rVV10": [12.8, "at once", "at once", "at once"], "rev-vdW-DF2": [12.9, "at once", "at once", "at once"], "optB88-vdW": [11.7, 12.2, 12.5, 12.6], "HSE06-D3(BJ)": [12.4, 12.7, 12.9, 13.0], "ωB97M-V": [12.7, 13.0, 13.1, "at once"], "spread": [1.2, null, null, null]}}, "log10_chance_that_a_colliding_molecule_reacts_before_it_leaves": {"r²SCAN+rVV10": [-13.8, -11.8, -10.4, -9.3], "rev-vdW-DF2": [-14.8, -12.6, -11.0, -9.9], "optB88-vdW": [-11.2, -9.6, -8.6, -7.8], "HSE06-D3(BJ)": [-12.2, -10.4, -9.2, -8.3], "ωB97M-V": [-11.9, -10.2, -9.1, -8.2], "spread": [3.6, 3.0, 2.4, 2.1]}, "log10_rate_per_site_per_second_if_it_were_the_only_reaction": {"r²SCAN+rVV10": [-9.6, -7.6, -6.3, -5.2], "rev-vdW-DF2": [-10.6, -8.4, -6.9, -5.8], "optB88-vdW": [-7.0, -5.5, -4.4, -3.7], "HSE06-D3(BJ)": [-8.0, -6.3, -5.1, -4.3], "ωB97M-V": [-7.7, -6.1, -4.9, -4.1], "spread": [3.6, 2.9, 2.5, 2.1]}}, {"equation": "Mo(CO)₆ → MoC₆O₆(CH₃)*, with what it took from the face in brackets", "vibrations": "calculated and estimated", "over_its_transition_state_from_the_bound_molecule": {"log10_prefactor_per_second_at_250_C": 13.7, "log10_rate_constant_per_second": {"r²SCAN+rVV10": [-28.0, -20.1, -14.6, -10.7], "rev-vdW-DF2": [-26.2, -18.6, -13.4, -9.7], "optB88-vdW": [-28.0, -20.0, -14.6, -10.7], "HSE06-D3(BJ)": [-29.3, -21.1, -15.5, -11.4], "ωB97M-V": [-32.5, -23.7, -17.7, -13.3], "spread": [6.3, 5.1, 4.3, 3.6]}}, "log10_rate_per_site_per_second_if_it_were_the_only_reaction": {"r²SCAN+rVV10": [-35.3, -28.4, -23.7, -20.2], "rev-vdW-DF2": [-34.6, -27.8, -23.2, -19.8], "optB88-vdW": [-33.5, -26.9, -22.4, -19.2], "HSE06-D3(BJ)": [-35.3, -28.4, -23.7, -20.2], "ωB97M-V": [-39.3, -31.6, -26.4, -22.6], "spread": [5.8, 4.7, 4.0, 3.4]}}]}, "run_times": ["placing of the adsorbate's starts, by geometry alone: 3 s on 4 vCPUs (AMD EPYC).", "relaxations with a learned potential, and not DFT, 2 runs (126 atoms): 2 to 41 s each on one shared H100.", "anneals by molecular dynamics, and relaxations with a learned potential, and not DFT, 3 runs (124 to 126 atoms): 23 to 33 s each on one shared H100.", "search for poses with the learned potential PET-MAD-S 1.6.0 and D3 (126 atoms): 2,015 s on 16 vCPUs (AMD EPYC).", "r²SCAN+rVV10 relaxation, with the learned potential PET-MAD choosing the steps, 11 runs (113 to 126 atoms): 45 to 344 s each on 16 vCPUs (AMD EPYC, Intel Xeon).", "r²SCAN+rVV10 single point, with a search for lower electronic states, 13 runs (113 to 126 atoms): 58 to 316 s each on 16 vCPUs (AMD EPYC, Intel Xeon).", "r²SCAN+rVV10 relaxation of a molecule in the DFT code, with the learned potential PET-MAD choosing the steps, 2 runs (2 to 13 atoms): 42 to 85 s each on 8 vCPUs (AMD EPYC, Intel Xeon).", "r²SCAN+rVV10 single point of a molecule in the DFT code, with a search for lower electronic states, 2 runs (2 to 13 atoms): 33 to 46 s each on 8 vCPUs (AMD EPYC, Intel Xeon).", "search for the step's paths with the learned potential PET-MAD and D3(BJ) (126 atoms): 4,882 s on 16 vCPUs (Intel Xeon).", "first guesses at the step's saddles with the learned potential PET-MAD and D3(BJ) (126 atoms): 391 s on 16 vCPUs (Intel Xeon).", "searches for saddles and their ends with a learned potential, and not DFT, 3 runs (126 atoms): 29 to 220 s each on one shared H100.", "turning groups about their bonds, with no energies: 4 s on 4 vCPUs (AMD EPYC).", "checks of the proposed structures with the learned potential PET-MAD and D3(BJ) (126 atoms): 208 s on 8 vCPUs (AMD EPYC).", "r²SCAN+rVV10 search for saddles and their ends in the DFT code, with the learned potential PET-MAD choosing the steps, 2 runs (126 atoms): 1,317 to 2,449 s each on 32 vCPUs (Intel Xeon).", "rev-vdW-DF2 single point of a molecule in the DFT code, with a search for lower electronic states, 2 runs (2 to 13 atoms): 25 to 36 s each on 8 vCPUs (AMD EPYC, Intel Xeon).", "optB88-vdW single point of a molecule in the DFT code, with a search for lower electronic states, 2 runs (2 to 13 atoms): 25 to 36 s each on 8 vCPUs (AMD EPYC, Intel Xeon).", "HSE06-D3(BJ) single point of a molecule in the DFT code, with a search for lower electronic states (13 atoms): 9 s on one H200.", "ωB97M-V single point of a molecule in the DFT code, with a search for lower electronic states (13 atoms): 17 s on one H200.", "HSE06-D3(BJ) single point of a molecule in the DFT code, with a search for lower electronic states (2 atoms): 29 s on 8 vCPUs (Intel Xeon).", "ωB97M-V single point of a molecule in the DFT code, with a search for lower electronic states (2 atoms): 59 s on 8 vCPUs (Intel Xeon).", "rev-vdW-DF2 single point, with a search for lower electronic states, 2 runs (113 to 126 atoms): 35 to 153 s each on 16 vCPUs (AMD EPYC, Intel Xeon).", "optB88-vdW single point, with a search for lower electronic states, 2 runs (113 to 126 atoms): 36 to 106 s each on 16 vCPUs (AMD EPYC).", "HSE06-D3(BJ) single point, with a search for lower electronic states, 2 runs (113 to 126 atoms): 397 to 429 s each on 16 vCPUs (Intel Xeon).", "ωB97M-V single point, with a search for lower electronic states, 2 runs (113 to 126 atoms): 390 to 1,470 s each on 16 vCPUs (AMD EPYC, Intel Xeon).", "rev-vdW-DF2 single points on 4 structures in the DFT code, with a search for lower electronic states (126 atoms): 189 s on 16 vCPUs (AMD EPYC).", "optB88-vdW single points on 4 structures in the DFT code, with a search for lower electronic states (126 atoms): 174 s on 16 vCPUs (AMD EPYC).", "HSE06-D3(BJ) single points on 4 structures in the DFT code, with a search for lower electronic states (126 atoms): 1,598 s on 16 vCPUs (AMD EPYC).", "ωB97M-V single points on 4 structures in the DFT code, with a search for lower electronic states (126 atoms): 6,015 s on 16 vCPUs (Intel Xeon).", "rev-vdW-DF2 single points on 3 structures in the DFT code, with a search for lower electronic states (126 atoms): 597 s on 16 vCPUs (Intel Xeon).", "optB88-vdW single points on 3 structures in the DFT code, with a search for lower electronic states (126 atoms): 146 s on 16 vCPUs (AMD EPYC).", "HSE06-D3(BJ) single points on 3 structures in the DFT code, with a search for lower electronic states (126 atoms): 659 s on 16 vCPUs (AMD EPYC).", "a run of the DFT code that needed more memory (126 atoms): 2,300 s on 16 vCPUs (AMD EPYC).", "ωB97M-V single points on 3 structures in the DFT code, with a search for lower electronic states (126 atoms): 1,589 s on 32 vCPUs (AMD EPYC).", "r²SCAN+rVV10 force constants by finite differences in the DFT code, 5 runs (113 to 126 atoms): 261 to 1,606 s each on 16 vCPUs (AMD EPYC, Intel Xeon).", "r²SCAN+rVV10 force constants by finite differences in the DFT code, 2 runs (2 to 13 atoms): 95 to 432 s each on 8 vCPUs (AMD EPYC, Intel Xeon)."]}